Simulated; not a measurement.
{"formula": "Ti5AuZn6", "space_group": "Immm", "property": "Mössbauer parameters", "of": {"nucleus": "197Au"}, "method": {"name": "r²SCAN", "program": "dft", "known_error": "Those of linear gold(I) were 11 to 38% too small, and those of square-planar gold(III) up to 1.9 mm/s off, most of all where the measured one is near zero. These runs use the DFT code's usual PAW data, as the ground state did."}, "notes": ["The hyperfine field rests on the calculated magnetic order, leaves out its orbital and dipolar parts, which can be as large, and isn't given as a value. It has hardly been tested at this nucleus, and may be several times off.", "Spin–orbit coupling is left out, which can move the gradients at and beside Au. In our tests it moved some heavy elements' by next to nothing, and Bi's in Bi₂Se₃ by over half.", "The gradients are those of the magnetic state, whose order, uneven filling of the orbitals or slight distortion can give a site a gradient or an asymmetry that the structure's symmetry forbids.", "The line was fitted to shifts from −1.47 to +2.45 mm/s, so one outside that range may be further off.", "The remaining notes are on the crystal's structure and ground state.", "A non-collinear magnetic order, of which none was calculated, may be lower.", "r²SCAN can give a metal moments that are too large, or that the real one lacks, and can choose the wrong order."], "caution": "The crystal's structure or ground state is in some doubt; see the notes after the results.", "structure": {"cell": {"a": 3.976, "b": 7.685, "c": 12.076}, "sites": [["Ti", "2a", 0, 0, 0], ["Ti", "4i", 0, 0, 0.3223], ["Ti", "4j", 0.5, 0, 0.1612], ["Au", "2d", 0.5, 0, 0.5], ["Zn", "4h", 0, 0.2425, 0.5], ["Zn", "8l", 0, 0.2538, 0.1665]], "relaxed_in": "r²SCAN", "starting_structure": "a calculated one from the Alexandria database"}, "values": {"sites": {"Au": {"isomer_shift_mm_per_s": null, "quadrupole_splitting_mm_per_s": 1.39, "Vzz_1e21_V_per_m2": 12.8, "asymmetry": 0.36, "Vzz_axis": "along b", "contact_hyperfine_field_T": null}}}, "ground_state": {"method": "r²SCAN", "program": "dft", "energy_above_hull_meV_per_atom": 83, "magnetic_order": "ferrimagnetic", "kind_of_order_is_decided_in_this_method": false}, "notes_on_the_results": {"notes": ["The parameters are for atoms at rest. Velocities are for the γ ray of 77.3 keV. The splitting has the sign of eQVzz, for the ground level's tabulated quadrupole moment Q of +547 mb (Stone, IAEA, INDC(NDS)-0833, 2021).", "At Au the isomer shift comes out as +3.10 mm/s.", "At Au the calculation gives a contact hyperfine field of −2.7 T, counted as positive along the crystal's net spin moment.", "By Löwdin's projections in the DFT code, Au's d orbitals hold 9.69 electrons, and dxy + dx²−y² − (dxz + dyz)/2 − dz² is −0.01, with z along the axis of Vzz. These counts move charge from anions to cations, so they compare only between sites with like neighbours, and to about 0.03 electron. A positive imbalance makes Vzz more positive, but uneven p orbitals, which aren't counted, often outweigh it.", "The isomer shift is against a source in Pt, from the density at the nucleus by a straight line that is fitted to the measured shifts of 12 sites. It misses those by nearly a fifth of their range, so the shift isn't given as a value.", "The remaining notes are on the crystal's structure and ground state.", "The magnetic order is undecided, since the lowest states are too close to rank with confidence.", "In its magnetic order, a distortion shifts atoms by up to 0.02 Å, which is averaged out in the structure that is given."]}, "run_times": {"this_property": ["r²SCAN single point with electric field gradients (12 atoms, 1,080 k-points, spin-polarised): 4.8 min on 16 vCPUs (Intel Xeon).", "r²SCAN single point with electric field gradients on a coarser k-mesh as a check (12 atoms, 540 k-points, spin-polarised): 3.6 min on 4 vCPUs (Intel Xeon).", "r²SCAN single point (12 atoms, 540 k-points, spin-polarised): 94 s on 16 vCPUs (AMD EPYC).", "Together these used 1.9 vCPU-hours."]}}